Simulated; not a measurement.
{"formula": "FeSnF6", "space_group": "C2/m", "property": "refractive index and optical absorption", "method": {"name": "r²SCAN+U by independent particles, moved to HSE06's gap, without excitons, local fields, phonons or spin–orbit coupling", "program": "dft", "known_error": "We have no test on magnets, and in our tests on 54 other crystals with direct gaps over 1.2 eV, it missed the refractive index measured below the gap by 3% on average."}, "notes": ["In a magnet one shift for all transitions is crude, and those within an ion's own shell, which colour many such crystals, are missing.", "The onsets share the error of HSE06's gap. In our tests on 44 magnetic insulators of 3d metals, HSE06 missed the measured gap, mostly an edge of absorption, by 0.7 eV on average, and was usually too wide.", "The remaining notes are on the crystal's structure and ground state.", "In our tests on five chlorides and bromides, the gap in r²SCAN with a U was up to 1.5 eV too narrow. We have tested no fluoride, whose gap may be several eV too narrow.", "r²SCAN+U can choose the wrong magnetic order, or give one to a crystal that really has none.", "With a U, an order of the d orbitals can distort a crystal far more than it really does."], "caution": "The crystal's structure or ground state is in some doubt; see the notes after the results.", "values": {"refractive_index_at_long_wavelengths": 1.44, "electronic_permittivity": 2.08, "refractive_index_at_589_nm": 1.45, "birefringence_at_long_wavelengths": 0.006, "birefringence_at_589_nm": 0.007, "abbe_number": null, "onset_of_direct_absorption_at_1_per_μm_eV": 5.28, "onset_above_band_gap_eV": 2.81, "onset_of_direct_absorption_at_10_per_μm_eV": 6.05, "direct_absorption_at_589_nm_per_μm": 0, "efficiency_of_an_ideal_solar_cell_0.5_μm_thick_by_direct_absorption_percent": 0.1}, "structure": {"cell": {"a": 7.811, "b": 8.104, "c": 5.554, "beta": 134.5}, "sites": [["Fe", "2a", 0, 0, 0], ["Sn", "2b", 0, 0.5, 0], ["F", "4g", 0, 0.2579, 0], ["F", "4i", 0.1977, 0, 0.8913], ["F", "4i", 0.3131, 0, 0.5163]], "relaxed_in": "r²SCAN+U (U = 2.5 eV on Fe)", "starting_structure": "a calculated one from the Open Quantum Materials Database"}, "ground_state": {"method": "r²SCAN+U", "program": "dft", "energy_above_hull_meV_per_atom": 14, "magnetic_order": "antiferromagnetic"}, "notes_on_the_results": {"notes": ["Every transition is moved up by 0.61 eV, which makes the least direct gap 2.53 eV, as in HSE06. The band gap in HSE06 is 2.47 eV, and without phonons nothing is absorbed between the two.", "The transition across r²SCAN+U's least direct gap is forbidden or nearly so: its Kane energy 2|p|²/m is under 0.01 eV. No transition at that point up to 3.0 eV higher has a mean Kane energy of 1 eV.", "Direct absorption that is under 1 per μm, but can still matter in a thick piece, begins at the least direct gap of 2.53 eV.", "Some polarisation reaches 1 per μm at 5.08 eV, and at 5.57 eV all of them do, a spread of 0.49 eV. The first polarisation lies along b and the last at 3° from a, 90° apart.", "Up to 10 eV, the mean ε₂, smoothed by 0.1 eV, has peaks of 0.94 at 6.3 eV and 1.1 at 8.4 eV.", "The mean index rises by 0.0086 from 656 to 486 nm, for an Abbe number of 52.5, which doesn't count, since the crystal absorbs at or near those wavelengths.", "Sunlight (AM1.5G) offers 6.6 mA/cm² above the band gap of 2.47 eV, of which a film 500 nm thick on a mirror, with no reflection at its front, absorbs 0.0 by direct transitions. With only the radiative loss of a perfect absorber with that gap, a film's efficiency would be 0.1%.", "The remaining notes are on the crystal's structure and ground state.", "The crystal's relaxation began in space group Fm-3m with 8 atoms in the primitive cell, and didn't keep that symmetry.", "The crystal lies 14 meV per atom above another structure of this formula, one from the Materials Project in space group P-1."]}, "run_times": {"this_property": ["HSE06 single point with band energies (16 atoms, 30 k-points, bands at 5 k-points, spin-polarised): 46 s on 16 vCPUs (AMD EPYC).", "r²SCAN+U single point with independent-particle optics, 2 runs (16 atoms, 192 k-points, spin-polarised): 54 s (1 k-point for the optics, 34 empty bands) and 15 min (63 empty bands, k·p interpolation between the k-points) on 16 vCPUs (AMD EPYC).", "Together these used 4.5 vCPU-hours."]}}